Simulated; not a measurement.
{"formula": "C5H6N2S", "space_group": "C2/c", "property": "relaxed structure and formation energy", "method": {"name": "r²SCAN+rVV10", "program": "dft", "known_error": "On molecular and organic crystals with hydrogen in our tests, none with a Hubbard U, it put 14 formation energies 0.1 eV per atom below their measured enthalpies, and made volumes 5% too small, on average. Its competing phases and elements may have used any of our builds. Put on one zero, their energies agreed within 0.13 meV per atom in nine of ten, but about one magnetic run in fifty ended in another state."}, "notes": ["The hull is built from a list of measured and predicted phases of these elements, in the same method. Most of those were relaxed by a learned potential and then loosely by DFT, which in a few left the potential's cell as it was.", "The formation energy leaves out zero-point energy, which matters with so much hydrogen, and in our tests those of compounds rich in N–H bonds lay 0.06 to 0.19 eV per atom below their measured enthalpies.", "The cohesive energy is relative to free atoms, and not to free molecules.", "An organic compound can lie far above the hull and still keep, since its bonds change only over high barriers.", "The groups are judged by their atoms' distances, and leave out bonds to metals.", "A label such as C1 counts that element's sites, in the structure's order.", "The formation energy is relative to graphite, H₂ molecules, N₂ molecules and orthorhombic S₈.", "Our list of phases has no other structure of this formula, so none was compared.", "In a crystal of molecules, the gap in r²SCAN+rVV10 was typically 35 to 45% narrower than by G₀W₀ in our tests."], "values": {"formation_energy_eV_per_atom": -0.069, "energy_above_hull_meV_per_atom": 157, "cohesive_energy_eV_per_atom": 4.73, "band_gap_eV": 2.85, "gap_is_direct": false, "least_direct_gap_eV": 2.86, "density_g_per_cm3": 1.5, "volume_Å3_per_atom": 9.98, "magnetic_order": "none", "covalent_groups_of_non_metals_per_formula_unit": {"C5H6N2S": 1}, "dimensions_of_bonding": 0, "is_polar": false, "nearest_neighbours_Å": {"H–N": 1.02, "C–H": 1.08, "C–N": 1.33, "C–S": 1.7}, "neighbours": {"C1": "1 H at 1.08 Å, 1 N at 1.35 Å and 1 C at 1.39 Å (N–C–C 108°)", "C2 and C4": "1 H at 1.08 Å and 2 C at 1.39 to 1.40 Å (C–C–C 107°)", "C3": "1 N at 1.37 Å and 2 C at 1.40 and 1.43 Å", "C5": "1 N at 1.33 Å, 1 C at 1.43 Å (N–C–C 118°) and 1 S at 1.70 Å", "H1": "1 N at 1.02 Å, facing 1 S at 2.51 Å (N–H···S 136°)", "H2, H3 and H4": "1 C at 1.08 Å", "H5 and H6": "1 N at 1.02 Å, facing 1 S at 2.42 to 2.49 Å (N–H···S 158 to 161°)", "N1": "1 H at 1.02 Å and 2 C at 1.35 and 1.37 Å (C–N–C 110°)", "N2": "2 H at 1.02 Å (117° apart) and 1 C at 1.33 Å", "S": "1 C at 1.70 Å"}, "lowest_mixture_of_other_formulas": [{"formula": "(NH4)2S", "space_group": "Fm-3m", "share_of_atoms": 0.458, "formation_energy_eV_per_atom": -0.377, "structure_is_from": "OQMD"}, {"formula": "C", "share_of_atoms": 0.333}, {"formula": "C3H6N6", "space_group": "P2_1/c", "share_of_atoms": 0.119, "formation_energy_eV_per_atom": -0.23}, {"formula": "(NH4)2S5", "space_group": "P2_1/c", "share_of_atoms": 0.089, "formation_energy_eV_per_atom": -0.3, "structure_is_from": "the Materials Project"}], "energy_above_that_mixture_meV_per_atom": 157}, "measured": ["Measured at 293 K: a = 16.375 Å, b = 7.593 Å, c = 9.741 Å and β = 100.61° (Smith et al., Acta Crystallographica C, 2001; COD 2012118). The relaxed volume is 6.1% smaller. In the measured cell, the relaxed fractional coordinates put every atom but H within 0.09 Å of its measured place, and every H within 0.23 Å. A measured place of H is often rough, above all where it was found with X-rays, which hardly see H and put it too near the atom that it is bonded to.", "Measured: volume 10.63 Å³/atom (293 K, diffraction)."], "structure": {"cell": {"a": 16.227, "b": 7.289, "c": 9.614, "beta": 100.71}, "sites": [["C", "8f", 0.0238, 0.2159, 0.4392], ["C", "8f", 0.0868, 0.1148, 0.3952], ["C", "8f", 0.1342, 0.2202, 0.6162], ["C", "8f", 0.1563, 0.1172, 0.506], ["C", "8f", 0.1799, 0.2624, 0.7549], ["H", "8f", 0.0182, 0.3468, 0.6316], ["H", "8f", 0.0394, 0.2466, 0.1133], ["H", "8f", 0.0824, 0.0452, 0.295], ["H", "8f", 0.2164, 0.0524, 0.5072], ["H", "8f", 0.2103, 0.287, 0.1088], ["H", "8f", 0.2141, 0.3725, 0.279], ["N", "8f", 0.0531, 0.2787, 0.5709], ["N", "8f", 0.2416, 0.2978, 0.2105], ["S", "8f", 0.1359, 0.3884, 0.871]], "relaxed_in": "r²SCAN+rVV10", "before_relaxation": {"source": "a measured one from the Crystallography Open Database", "space_group": "C2/c", "cell": {"a": 16.375, "b": 7.593, "c": 9.741, "beta": 100.61}, "sites": [["C", "8f", 0.0268, 0.2177, 0.4419], ["C", "8f", 0.0885, 0.1219, 0.4], ["C", "8f", 0.1344, 0.2183, 0.6187], ["C", "8f", 0.1561, 0.1212, 0.5104], ["C", "8f", 0.1791, 0.2582, 0.7563], ["H", "8f", 0.0252, 0.33, 0.6192], ["H", "8f", 0.0259, 0.241, 0.1049], ["H", "8f", 0.0859, 0.067, 0.3109], ["H", "8f", 0.2064, 0.066, 0.5104], ["H", "8f", 0.2193, 0.293, 0.1253], ["H", "8f", 0.2218, 0.363, 0.2648], ["N", "8f", 0.0548, 0.2767, 0.5727], ["N", "8f", 0.2446, 0.3054, 0.2083], ["S", "8f", 0.1369, 0.3842, 0.8684]]}}, "notes_on_the_results": {"notes": ["DFT reaches this structure both by itself and after a learned potential has taken the relaxation's first steps. No distortion of lower symmetry was looked for, except any that an order of spins or orbitals brings, so the crystal may be unstable against one.", "Its volume ends 6% smaller than in the measured structure from which it began. The calculation leaves out thermal and zero-point expansion.", "The strongest bonds, judged by their lengths, form separate C₅H₆N₂S groups, and the shortest contact between those is H–H at 2.29 Å. Between atoms other than H it is N–S at 3.32 Å.", "The relaxed crystal is itself among the listed phases, and the Materials Project or the COD lists a sample in its space group.", "No moments survive from a start with parallel spins.", "The band gap is indirect, from Γ to a point near k = (0.01, 0.16, 0.01). At their nearest, the two edges' k-points lie 0.14 Å⁻¹ apart. The least direct gap lies at Γ. Here k is in the reciprocal axes of the conventional cell."]}, "run_times": {"relaxation_and_ground_state": ["The learned potential PET-MAD, first guess at the structure, which DFT may not use (56 atoms): 30 s on 4 vCPUs (AMD EPYC).", "r²SCAN+rVV10 single point, 2 runs (56 atoms, 18 k-points, spin-polarised): 11 to 14 s each on 16 vCPUs (AMD EPYC).", "r²SCAN+rVV10 relaxation, 4 runs (56 atoms): from 9 s (24 k-points, 2 steps) to 24 s (18 k-points, 11 steps) on 16 vCPUs (AMD EPYC), summing to 57 s.", "r²SCAN+rVV10 single point with band energies, 3 runs (56 atoms, 24 k-points): from 8 s (bands at 36 k-points) to 40 s (bands at 47 k-points) on 16 vCPUs, summing to 57 s.", "Together these used 39 vCPU-minutes."]}}